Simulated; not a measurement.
{"formula": "C6H13N15O5", "space_group": "P-1", "property": "relaxed structure and formation energy", "method": {"name": "r²SCAN+rVV10", "program": "dft", "known_error": "On molecular and organic crystals with hydrogen in our tests, none with a Hubbard U, it put 14 formation energies 0.1 eV per atom below their measured enthalpies, and made volumes 5% too small, on average. Its competing phases and elements may have used any of our builds. Put on one zero, their energies agreed within 0.13 meV per atom in nine of ten, but about one magnetic run in fifty ended in another state."}, "notes": ["The hull is built from a list of measured and predicted phases of these elements, in the same method. Most of those were relaxed by a learned potential and then loosely by DFT, which in a few left the potential's cell as it was.", "The formation energy leaves out zero-point energy, which matters with so much hydrogen, and in our tests those of compounds rich in N–H bonds lay 0.06 to 0.19 eV per atom below their measured enthalpies.", "The cohesive energy is relative to free atoms, and not to free molecules.", "An organic compound can lie far above the hull and still keep, since its bonds change only over high barriers.", "The groups are judged by their atoms' distances, and leave out bonds to metals.", "A label such as C1 counts that element's sites, in the structure's order.", "The formation energy is relative to graphite, H₂ molecules, O₂ molecules and N₂ molecules.", "Our list of phases has no other structure of this formula, so none was compared.", "In a crystal of molecules, the gap in r²SCAN+rVV10 was typically 35 to 45% narrower than by G₀W₀ in our tests."], "values": {"formation_energy_eV_per_atom": -0.191, "energy_above_hull_meV_per_atom": 306, "cohesive_energy_eV_per_atom": 4.37, "band_gap_eV": 3.03, "gap_is_direct": false, "least_direct_gap_eV": 3.06, "density_g_per_cm3": 1.82, "volume_Å3_per_atom": 8.8, "magnetic_order": "none", "covalent_groups_of_non_metals_per_formula_unit": {"C4H8N7O2": 1, "C2H3N8O2": 1, "H2O": 1}, "dimensions_of_bonding": 0, "is_polar": false, "nearest_neighbours_Å": {"H–O": 0.97, "H–N": 1.01, "C–H": 1.09, "O–N": 1.24, "C–N": 1.31, "N–N": 1.31}, "neighbours": {"C1 and C3": "1 H at 1.09 Å, 2 N at 1.44 to 1.46 Å and 1 C at 1.56 Å", "C2, C4, C5 and C6": "3 N at 1.31 to 1.37 Å", "H1 and H4": "1 C at 1.09 Å", "H2, H10, H12 and H13": "1 N at 1.02 to 1.04 Å, facing 1 N at 1.78 to 1.97 Å (N–H···N 134 to 170°)", "H3, H5, H8 and H11": "1 N at 1.01 to 1.02 Å, facing 1 O at 2.00 to 2.11 Å (N–H···O 126 to 148°)", "H6": "1 N at 1.01 Å, facing 1 O at 1.91 Å (N–H···O 120°)", "H7": "1 O at 0.97 Å, facing 1 O at 1.86 Å (O–H···O 162°)", "H9": "1 O at 0.98 Å, facing 1 N at 1.95 Å (O–H···N 176°)", "O1, O2, O3 and O4": "1 N at 1.24 to 1.25 Å", "O5": "2 H at 0.97 and 0.98 Å (104° apart)", "N1, N3, N4, N7 and N11": "1 H at 1.01 to 1.04 Å and 2 C at 1.33 to 1.46 Å (C–N–C 111 to 126°)", "N2, N8, N13 and N14": "1 N at 1.32 to 1.34 Å and 1 C at 1.34 to 1.36 Å (N–N–C 104 to 119°)", "N5 and N6": "2 O at 1.24 to 1.25 Å and 1 N at 1.32 to 1.33 Å", "N9 and N10": "2 H at 1.01 to 1.02 Å (121 to 122° apart) and 1 C at 1.31 to 1.32 Å", "N12 and N15": "2 N at 1.31 to 1.34 Å (110° apart)"}, "lowest_mixture_of_other_formulas": [{"formula": "NH4CH2O2N", "space_group": "Ibam", "share_of_atoms": 0.494, "formation_energy_eV_per_atom": -0.731, "structure_is_from": "the Materials Project"}, {"formula": "N2", "space_group": "P4_2/mnm", "share_of_atoms": 0.282, "formation_energy_eV_per_atom": -0.047, "structure_is_from": "the Materials Project"}, {"formula": "NH4HCO3", "space_group": "Pccn", "share_of_atoms": 0.128, "formation_energy_eV_per_atom": -0.965, "structure_is_from": "the Materials Project"}, {"formula": "C", "share_of_atoms": 0.096}], "energy_above_that_mixture_meV_per_atom": 306}, "measured": ["The calculation began from the structure of COD 7104405 (doi:10.1039/b823157e).", "Measured: volume 9.20 Å³/atom (140 K, diffraction)."], "structure": {"cell": {"a": 8.066, "b": 8.427, "c": 11.184, "alpha": 102.68, "beta": 96.73, "gamma": 108.98}, "sites": [["C", "2i", 0.008, 0.2085, 0.2312], ["C", "2i", 0.0661, 0.5495, 0.7028], ["C", "2i", 0.0714, 0.7446, 0.8846], ["C", "2i", 0.2487, 0.0194, 0.8807], ["C", "2i", 0.3369, 0.7964, 0.4599], ["C", "2i", 0.4667, 0.7017, 0.6245], ["H", "2i", 0.0178, 0.2878, 0.0512], ["H", "2i", 0.0475, 0.3566, 0.4273], ["H", "2i", 0.0863, 0.0457, 0.7371], ["H", "2i", 0.1397, 0.2002, 0.2318], ["H", "2i", 0.1676, 0.5274, 0.8768], ["H", "2i", 0.2468, 0.9945, 0.5098], ["H", "2i", 0.2578, 0.6102, 0.0997], ["H", "2i", 0.2853, 0.9291, 0.0362], ["H", "2i", 0.3339, 0.4643, 0.0989], ["H", "2i", 0.3411, 0.9293, 0.6336], ["H", "2i", 0.3786, 0.261, 0.8672], ["H", "2i", 0.4315, 0.595, 0.4344], ["H", "2i", 0.4549, 0.2111, 1.0037], ["O", "2i", 0.1753, 0.9616, 0.3346], ["O", "2i", 0.1758, 0.2123, 0.5529], ["O", "2i", 0.1915, 0.799, 0.1606], ["O", "2i", 0.1982, 0.3156, 0.7529], ["O", "2i", 0.2789, 0.5161, 0.0431], ["N", "2i", 0.0124, 0.3473, 0.3345], ["N", "2i", 0.0842, 0.4267, 0.611], ["N", "2i", 0.1123, 0.5921, 0.8272], ["N", "2i", 0.1233, 0.9604, 0.775], ["N", "2i", 0.1563, 0.3161, 0.6422], ["N", "2i", 0.222, 0.8436, 0.2777], ["N", "2i", 0.2278, 0.8996, 0.9447], ["N", "2i", 0.3032, 0.7569, 0.3325], ["N", "2i", 0.3053, 0.9174, 0.5407], ["N", "2i", 0.3779, 0.1731, 0.9159], ["N", "2i", 0.4132, 0.6926, 0.5012], ["N", "2i", 0.4311, 0.3614, 0.2169], ["N", "2i", 0.4604, 0.8195, 0.7239], ["N", "2i", 0.4676, 0.4127, 0.3422], ["N", "2i", 0.4731, 0.2243, 0.1781]], "relaxed_in": "r²SCAN+rVV10", "before_relaxation": {"source": "a measured one from the Crystallography Open Database", "space_group": "P-1", "cell": {"a": 8.274, "b": 8.492, "c": 11.351, "alpha": 102.57, "beta": 98.51, "gamma": 108.45}, "sites": [["C", "2i", 0.003, 0.2125, 0.2359], ["C", "2i", 0.0738, 0.5498, 0.7014], ["C", "2i", 0.0743, 0.7408, 0.8801], ["C", "2i", 0.2467, 0.0144, 0.8813], ["C", "2i", 0.3332, 0.7955, 0.4578], ["C", "2i", 0.4676, 0.7038, 0.6225], ["H", "2i", 0.0114, 0.2874, 0.0672], ["H", "2i", 0.0479, 0.3618, 0.4162], ["H", "2i", 0.1224, 0.0123, 0.7181], ["H", "2i", 0.123, 0.2096, 0.2364], ["H", "2i", 0.1674, 0.5375, 0.8676], ["H", "2i", 0.2568, 0.9842, 0.51], ["H", "2i", 0.264, 0.6027, 0.0969], ["H", "2i", 0.2954, 0.9097, 0.0153], ["H", "2i", 0.332, 0.476, 0.0956], ["H", "2i", 0.338, 0.9315, 0.6174], ["H", "2i", 0.3815, 0.2391, 0.874], ["H", "2i", 0.4227, 0.6107, 0.4423], ["H", "2i", 0.4484, 0.1963, 0.9911], ["O", "2i", 0.1716, 0.9603, 0.3333], ["O", "2i", 0.1762, 0.2101, 0.5592], ["O", "2i", 0.1824, 0.7994, 0.1608], ["O", "2i", 0.2067, 0.3214, 0.7564], ["O", "2i", 0.2834, 0.5224, 0.0474], ["N", "2i", 0.0029, 0.3481, 0.3378], ["N", "2i", 0.0904, 0.4267, 0.611], ["N", "2i", 0.1181, 0.592, 0.8249], ["N", "2i", 0.1248, 0.9561, 0.7745], ["N", "2i", 0.1614, 0.3174, 0.6456], ["N", "2i", 0.2149, 0.8427, 0.2767], ["N", "2i", 0.2258, 0.8955, 0.9441], ["N", "2i", 0.2949, 0.754, 0.3307], ["N", "2i", 0.3064, 0.9171, 0.5371], ["N", "2i", 0.3726, 0.1665, 0.9196], ["N", "2i", 0.4092, 0.6919, 0.4986], ["N", "2i", 0.4234, 0.3534, 0.2189], ["N", "2i", 0.4615, 0.8212, 0.7193], ["N", "2i", 0.4634, 0.4073, 0.3443], ["N", "2i", 0.467, 0.219, 0.1816]]}}, "notes_on_the_results": {"notes": ["DFT reaches this structure both by itself and after a learned potential has taken the relaxation's first steps. No distortion of lower symmetry was looked for, except any that an order of spins or orbitals brings, so the crystal may be unstable against one.", "The strongest bonds, judged by their lengths, form separate C₄H₈O₂N₇, C₂H₃O₂N₈ and H₂O groups, and the shortest contact between those is H–N at 1.78 Å. That joins two of one kind of part, and not parts of different kinds. Between atoms other than H it is O–N at 2.75 Å.", "No moments survive from a start with parallel spins.", "The band gap is indirect, from the zone-boundary point k = (0, 0.5, 0) to the zone-boundary point k = (0.5, −0.5, 0.5). The least direct gap lies at the zone-boundary point k = (0.5, −0.5, 0.5). Here k is in the reciprocal axes of the conventional cell."]}, "run_times": {"relaxation_and_ground_state": ["The learned potential PET-MAD, first guess at the structure, which DFT may not use (78 atoms): 74 s on 4 vCPUs (AMD EPYC).", "r²SCAN+rVV10 single point, 2 runs (78 atoms, 18 k-points, spin-polarised): 19 to 45 s each on 16 vCPUs (Intel Xeon).", "r²SCAN+rVV10 relaxation, 4 runs (78 atoms): from 34 s (12 k-points, 11 steps) to 84 s (18 k-points, 16 steps) on 16 vCPUs (Intel Xeon), summing to 3.2 min.", "r²SCAN+rVV10 single point with band energies, 3 runs (78 atoms, 18 k-points): from 20 s (bands at 15 k-points) to 56 s (bands at 98 k-points) on 16 vCPUs (Intel Xeon), summing to 1.7 min.", "Together these used 1.7 vCPU-hours."]}}